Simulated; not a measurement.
{"formula": "HfZrCr4", "space_group": "F222", "property": "Bader charges", "method": {"name": "r²SCAN, with Bader's analysis of the density", "program": "our DFT code", "known_error": "In our tests on over 100 crystals, our DFT code's and VASP's mean charges of an element differed by 0.01 e in the median, and by about 0.3 e at most, in perchlorates, where our DFT code's match a calculation with all the electrons."}, "notes": ["A Bader charge is not an oxidation state: in a salt it's usually smaller, and in an alloy it also counts how the atoms share the space.", "Our own script averages the atoms' charges, and gives any maximum of the density on a bond between two like atoms of a non-metal or metalloid to those atoms.", "Electrons between the atoms, as in an electride, count as an atom's unless the density has a maximum there.", "The values leave out spin–orbit coupling.", "The remaining notes are on the crystal's structure and ground state.", "r²SCAN puts the magnetic metals Cr, Fe and Co too low in energy beside many of their compounds, so one that has been made can seem unstable, most of all where that element is among its competing phases.", "r²SCAN can give a metal moments that are too large, or that the real one lacks, and can choose the wrong order."], "values": {"mean_charges_e": {"Hf": 1.07, "Zr": 1.19, "Cr": -0.56}, "mean_basin_volumes_Å3": {"Hf": 16.3, "Zr": 15.5, "Cr": 16.3}}, "structure": {"cell": {"a": 7.17, "b": 7.187, "c": 7.531}, "sites": [["Hf", "4a", 0, 0, 0], ["Zr", "4c", 0.25, 0.25, 0.25], ["Cr", "16k", 0.1218, 0.1286, 0.625]], "relaxed_in": "r²SCAN", "starting_structure": "a calculated one from the Open Quantum Materials Database"}, "ground_state": {"method": "r²SCAN", "program": "our DFT code", "energy_above_hull_meV_per_atom": 112, "magnetic_order": "antiferromagnetic"}, "notes_on_the_results": {"notes": ["The remaining notes are on the crystal's structure and ground state.", "The crystal's structure is within 0.1 Å of space group I-4m2.", "The crystal's relaxation began in space group F-43m with 6 atoms in the primitive cell, and didn't keep that symmetry."]}, "run_times": {"this_property": ["Our DFT code, r²SCAN single point with Bader charges (12 atoms, 500 k-points, spin-polarised): 58 s on 16 vCPUs (AMD EPYC)."]}}